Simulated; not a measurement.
{"formula": "CsTlSiSe3", "space_group": "P-1", "property": "effective masses", "method": {"name": "r²SCAN+rVV10 without spin–orbit coupling or phonons, as the bare bands' conductivity masses, averaged over each edge's carriers at 300 K", "program": "The DFT code and BoltzTraP2 26.3.1", "known_error": "In our tests against HSE06 with spin–orbit coupling, r²SCAN's mean masses were 8% off for the electrons of 12 semiconductors and 13% off for the holes of nine, which were mostly too light."}, "notes": ["A carrier's mass is the harmonic mean over directions.", "The distance to the next band is the least at one k-point, among the states within 0.1 eV of the edge.", "Spin–orbit coupling on its heavy atoms can change the masses markedly.", "Coordinates of k are in the reciprocal axes of the conventional cell.", "The remaining notes are on the crystal's structure and ground state.", "The gap in r²SCAN+rVV10 is typically 20 to 30% too narrow, by our tests."], "values": {"electron_mass_mₑ": 1.0, "electron_masses_by_direction_mₑ": {"at 9° from [1−10]": 0.73, "at 21° from [110]": 1.1, "at 13° from c": 1.6}, "electron_density_of_states_mass_mₑ": 1.5, "effective_density_of_conduction_states_at_300_K_per_cm3": 4.6e+19, "conduction_bottom_at": "near k = (0, 0, 0.33)", "distance_to_the_next_conduction_band_eV": 0.88, "hole_mass_mₑ": 1.6, "hole_masses_by_direction_mₑ": {"at 10° from a": 0.98, "at 13° from the normal to the ab plane": 1.9, "normal to the ac plane": 2.8}, "hole_density_of_states_mass_mₑ": 1.6, "effective_density_of_valence_states_at_300_K_per_cm3": 5.1e+19, "valence_top_at": "zone-boundary point k = (0.5, 0.5, 0.5)", "distance_to_the_next_valence_band_eV": 0.19}, "structure": {"cell": {"a": 7.126, "b": 7.424, "c": 8.843, "alpha": 75.1, "beta": 66.57, "gamma": 66.15}, "sites": [["Cs", "2i", 0.2273, 0.421, 0.1723], ["Tl", "2i", 0.3992, 0.8173, 0.387], ["Si", "2i", 0.1192, 0.9526, 0.8138], ["Se", "2i", 0.1487, 0.1788, 0.5924], ["Se", "2i", 0.2414, 0.9882, 0.0105], ["Se", "2i", 0.2806, 0.6423, 0.7465]], "relaxed_in": "r²SCAN+rVV10", "starting_structure": "a calculated one from the Open Quantum Materials Database"}, "ground_state": {"method": "r²SCAN+rVV10", "program": "dft", "energy_above_hull_meV_per_atom": 0, "magnetic_order": "none"}, "run_times": {"this_property": ["r²SCAN+rVV10 single point with band energies, 5 runs (12 atoms, 36 k-points): from 18 s (bands at 74 k-points) to 65 s (bands at 320 k-points) on 16 vCPUs (Intel Xeon), summing to 3.1 min.", "r²SCAN+rVV10 single point with band energies (12 atoms, 36 k-points, bands at 1 k-point): 16 s on 4 vCPUs (Intel Xeon).", "BoltzTraP2, band interpolation and Boltzmann transport (12 atoms, 5 bands, 589 irreducible k-points): 5 s on 4 vCPUs (AMD EPYC).", "Together these used 50 vCPU-minutes."]}}